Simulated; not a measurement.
{"formula": "CsFe2As2", "space_group": "I4/mmm", "property": "altermagnetism and spin splitting", "method": {"name": "r²SCAN", "program": "dft", "known_error": "Its classing of a given order agreed with a second analysis for all 137 antiferromagnets in our tests, so it is as sure as the calculated order and structure."}, "notes": ["The remaining notes are on the crystal's structure and ground state.", "In square sheets of Fe in tetrahedra, r²SCAN gives moments that are too large, and often a gap. Real crystals with such sheets are mostly metals, with smaller moments or, as in FeSe and LiFeAs, no magnetic order.", "r²SCAN can choose the wrong magnetic order, or give one to a crystal that really has none."], "caution": "The crystal's structure or ground state is in some doubt; see the notes after the results.", "structure": {"cell": {"a": 3.986, "c": 15.307}, "sites": [["Cs", "2a", 0, 0, 0], ["Fe", "4d", 0, 0.5, 0.25], ["As", "4e", 0, 0, 0.341]], "relaxed_in": "r²SCAN", "starting_structure": "a calculated one from the Materials Project"}, "values": {"is_altermagnet": false, "largest_spin_moment_within_a_sphere_μB": 2.97}, "ground_state": {"method": "r²SCAN", "program": "dft", "energy_above_hull_meV_per_atom": 0, "magnetic_order": "antiferromagnetic"}, "notes_on_the_results": {"notes": ["In the calculated order, spins are opposed in 3/4 of the Fe–Fe pairs at 2.82 Å and in half at 3.99 Å. The real crystal's pattern can be another.", "It isn't an altermagnet, since a translation takes one spin's atoms to the other's, which makes the two spins' bands the same at every k-point. None of the orders that were searched is one.", "The remaining notes are on the crystal's structure and ground state.", "In its magnetic order, a distortion strains the crystal by up to 1.6% and shifts atoms by up to 0.06 Å, which is averaged out in the structure that is given."]}}